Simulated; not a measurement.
{"formula": "TlI", "space_group": "Pm-3m", "property": "relaxed structure and ground state", "method": {"name": "RPBE", "program": "dft", "in_general": "The crystal is relaxed with density functional theory in a plane-wave PAW code, using RPBE, a GGA functional, with spin. DFT starts from a learned potential's guess (PET-MAD or PET-OMat) where that lies near the starting structure, and from the starting structure too where the guess goes far. A few collinear magnetic orders are tried wherever a moment survives, and the relaxation keeps the starting symmetry unless such an order lowers it. All this is at 0 K, for perfectly ordered crystals, without zero-point energy, spin–orbit coupling, a Hubbard U or long-range dispersion forces.", "caveats": ["Spin–orbit coupling, which is left out, may narrow this gap. In our tests on 202 insulators with thallium, pooled over methods from PBE and r²SCAN to hybrids and G₀W₀, it took 0.15 eV off the gap in the median, and up to 1.0."]}, "values": {"volume_Å3_per_atom": 43.91, "density_g_per_cm3": 6.26, "formation_energy_eV_per_atom": -0.66, "band_gap_eV": 2.21, "least_direct_gap_eV": 2.37, "magnetic_order": "none"}, "structure": {"cell": {"a": 4.445}, "sites": [["Tl", "1a", 0, 0, 0], ["I", "1b", 0.5, 0.5, 0.5]], "relaxed_in": "RPBE", "starting_structure": "a calculated one from the Materials Project", "before_relaxation": {"space_group": "Pm-3m", "cell": {"a": 4.238}, "sites": [["Tl", "1a", 0, 0, 0], ["I", "1b", 0.5, 0.5, 0.5]]}}, "notes_on_the_results": {"notes": ["Relaxed TlI: space group Pm-3m, 2 atoms in the primitive cell, 43.91 Å³ per atom, 6.26 g/cm³", "Neighbours: Tl has 8 I at 3.85 Å [TlI₈ cube]. I has 8 Tl at 3.85 Å.", "Formation energy: −0.660 eV per atom, from hcp Tl (space group P6_3/mmc) and solid I₂ (space group Cmce).", "Magnetism: no moments survive from a start with parallel spins.", "Band gap (RPBE): 2.21 eV, indirect, from a point near k = (0.19, 0.15, 0.15) to X. The least direct gap is 2.37 eV, at X. Spin–orbit coupling, which is left out, may narrow this gap. In our tests on 202 insulators with thallium, pooled over methods from PBE and r²SCAN to hybrids and G₀W₀, it took 0.15 eV off the gap in the median, and up to 1.0. Here k is in the reciprocal axes of the conventional cell."]}, "run_times": {"this_calculation": ["RPBE single point (2 atoms, 108 k-points, spin-polarised): 2 s on 4 vCPUs (Intel Xeon).", "RPBE relaxation, 2 runs (2 atoms): 7 s (108 k-points, 8 steps) and 8 s (500 k-points, 4 steps) on 4 vCPUs (Intel Xeon).", "RPBE single point with band energies, 3 runs (2 atoms, 5×5×5 k-mesh): from 4 s (bands at 52 k-points) to 5 s (bands at 63 k-points) on 4 vCPUs (Intel Xeon), summing to 13 s.", "Together these used 2.0 vCPU-minutes."]}}